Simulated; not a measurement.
{"formula": "PdTiTe4", "space_group": "P2/m", "property": "relaxed structure and formation energy", "method": {"name": "r²SCAN+rVV10", "program": "dft", "known_error": "On layered crystals in our tests, it missed measured formation enthalpies by 0.08 eV per atom and volumes by 1.9% on average. Its competing phases and elements may have used any of our builds. Put on one zero, their energies agreed within 0.13 meV per atom in nine of ten, but about one magnetic run in fifty ended in another state."}, "notes": ["The values with spin–orbit coupling rest on a further run, with no atom moved and the spins started along c. All the others leave it out.", "The hull is built from a list of measured and predicted phases of these elements, in the same method. Most of those were relaxed by a learned potential and then loosely by DFT, which in a few left the potential's cell as it was.", "In our tests the cohesive energies of 22 transition metals missed by 0.4 eV per atom on average, and a compound carries its elements' errors in proportion.", "The states at the Fermi level are averaged over about 0.1 eV.", "A label such as Te1 counts that element's sites, in the structure's order.", "The formation energy is relative to fcc Pd (ferromagnetic in r²SCAN+rVV10, unlike the real metal; the moments lower that metal by about 10 meV per Pd atom), ω-Ti (lower in r²SCAN+rVV10 than its usual form) and trigonal Te.", "Our list of phases has no other structure of this formula, so none was compared."], "caution": "Some of these results are doubtful; see the notes after them.", "structure": {"cell": {"a": 6.061, "b": 3.938, "c": 6.714, "beta": 90.28}, "sites": [["Pd", "1a", 0, 0, 0], ["Ti", "1f", 0, 0.5, 0.5], ["Te", "2m", 0.2675, 0, 0.3357], ["Te", "2n", 0.2465, 0.5, 0.8403]], "relaxed_in": "r²SCAN+rVV10", "before_relaxation": {"source": "a calculated one from the Alexandria database", "space_group": "P2/m", "cell": {"a": 6.132, "b": 3.964, "c": 6.738, "beta": 90.23}, "sites": [["Pd", "1a", 0, 0, 0], ["Ti", "1f", 0, 0.5, 0.5], ["Te", "2m", 0.2663, 0, 0.3365], ["Te", "2n", 0.2467, 0.5, 0.8381]]}}, "values": {"formation_energy_eV_per_atom": -0.508, "energy_above_hull_meV_per_atom": 82, "cohesive_energy_eV_per_atom": 3.74, "band_gap_eV": 0.0, "states_at_fermi_level_per_eV_per_atom": 0.54, "unenhanced_sommerfeld_coefficient_mJ_per_K2_per_mol_of_atoms": 1.27, "density_g_per_cm3": 6.89, "volume_Å3_per_atom": 26.71, "magnetic_order": "ferromagnetic", "kind_of_order_is_decided_in_this_method": false, "net_moment_μB_per_formula_unit": 0.21, "formation_energy_with_spin_orbit_eV_per_atom": -0.51, "band_gap_with_spin_orbit_eV": 0.0, "dimensions_of_bonding": 2, "is_polar": false, "nearest_neighbours_Å": {"Pd–Te": 2.7, "Ti–Te": 2.72}, "neighbours": {"Pd": "6 Te (4 at 2.70 and 2 at 2.77 Å) [PdTe₆ octahedron, angles 86 to 94°]", "Ti": "6 Te (2 at 2.72 and 4 at 2.78 Å) [TiTe₆ octahedron]", "Te1": "1 Pd at 2.77 Å and 2 Ti at 2.78 Å", "Te2": "2 Pd at 2.70 Å and 1 Ti at 2.72 Å"}, "shortest_distances_of_other_pairs_Å": {"Pd–Ti": 3.89, "Pd–Pd": 3.94, "Ti–Ti": 3.94}, "lowest_mixture_of_other_formulas": [{"formula": "PdTe2", "space_group": "P-3m1", "share_of_atoms": 0.5, "formation_energy_eV_per_atom": -0.349, "structure_is_from": "the Materials Project"}, {"formula": "TiTe2", "space_group": "P-3m1", "share_of_atoms": 0.5, "formation_energy_eV_per_atom": -0.83, "structure_is_from": "the Materials Project"}], "energy_above_that_mixture_meV_per_atom": 82}, "notes_on_the_results": {"notes": ["DFT reaches this structure both by itself and after a learned potential has taken the relaxation's first steps. No distortion of lower symmetry was looked for, except any that an order of spins or orbitals brings, so the crystal may be unstable against one.", "Through its 6 Te, Pd shares edges with 2 Pd and 4 Ti. Through its 6 Te, Ti shares edges with 4 Pd and 2 Ti.", "The strongest bonds, judged by their lengths, form layers, and the shortest contact between those is Te–Te at 3.57 Å.", "The magnetic order is undecided, since the lowest states are too close to rank with confidence. DFT often gives a metal weak moments that the real one lacks, so this one's may not be real.", "Its states at the Fermi level have no value with spin–orbit coupling, since the ground state and the further runs with it and without it don't all have the same net moment, which may or may not be the coupling's doing."]}, "run_times": {"relaxation_and_ground_state": ["The learned potential PET-MAD, first guess at the structure, which DFT may not use (6 atoms): 15 s on 4 vCPUs (AMD EPYC).", "r²SCAN+rVV10 single point, 3 runs (6 atoms): from 13 s (54 k-points, spin-polarised) to 15 s (210 k-points, light settings) on 4 vCPUs (Intel Xeon), summing to 42 s.", "r²SCAN+rVV10 single point, 13 runs (spin-polarised, light settings): from 4 s (6 atoms, 210 k-points) to 22 s (12 atoms, 112 k-points) on 16 vCPUs, summing to 1.9 min.", "r²SCAN+rVV10 relaxation, 4 runs (6 atoms): from 7 s (224 k-points, spin-polarised, 2 steps) to 39 s (540 k-points, spin-polarised, 7 steps) on 16 vCPUs, summing to 76 s.", "r²SCAN+rVV10 relaxation, 2 runs (6 atoms, 90 k-points): 22 s (4 steps) and 28 s (6 steps) on 4 vCPUs (Intel Xeon).", "r²SCAN+rVV10 single point with band energies (6 atoms, 540 k-points, bands at 384 k-points, spin-polarised): 12 s on 16 vCPUs (AMD EPYC).", "r²SCAN+rVV10 single point with density of states (6 atoms, 128 k-points, 1,024-point k-mesh for the density of states, spin-polarised): 17 s on 16 vCPUs (Intel Xeon).", "r²SCAN+rVV10+SOC single point with density of states (6 atoms, 128 k-points, 1,024-point k-mesh for the density of states): 29 s on 16 vCPUs (AMD EPYC).", "Together these used 74 vCPU-minutes."]}}